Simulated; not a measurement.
{"material": "amorphous Ta₆₄Si₂₃Hf₁₃ oxide", "nominal_atomic_percent": {"Hf": 3.92, "O": 69.88, "Si": 6.93, "Ta": 19.28}, "how_its_cells_were_made": "The learned potential PET-MAD-S 1.6 cooled 6 melts of about 102 atoms (starting temperature 4300 to 4400 K) at 94 to 97 K/ps, with its pressure corrected to DFT's, to 45% of their starting temperature, and then to 300 K in a few ps. VASP, in r²SCAN+rVV10 without spin, then relaxed each glass's atoms and volume at 0 K. Springs kept the hot anions from pairing. So fast a quench leaves more disorder than a real glass has, and the composition may really crystallise or unmix.", "cell": "Number 1 of 6. One cell's values scatter about the glass's.", "atoms_in_the_cell": {"Hf": 4, "O": 72, "Si": 7, "Ta": 20}, "structure": {"method": "A learned potential's quench, last relaxed in r²SCAN+rVV10 by our DFT code.", "cubic_cell_side_angstrom": 10.976, "positions_angstrom": {"Hf": [[6.71, 6.8, 3.87], [6.93, 1.2, 5.87], [6.02, 9.98, 3.51], [8.94, 10.34, 0.7]], "O": [[5.58, 0.98, 4.26], [10.75, 6.93, 8.77], [8.18, 2.33, 4.58], [9.13, 9.44, 9.86], [7.95, 6.33, 2.44], [9.76, 4.57, 8.69], [5.74, 2.67, 0.84], [5.89, 6.25, 0.46], [2.06, 7.79, 8.04], [10.15, 9.43, 7.43], [9.23, 10.44, 2.73], [9.68, 3.83, 6.36], [10.11, 1.5, 9.01], [0.6, 1.65, 6.88], [5.78, 3.51, 3.46], [8.73, 6.43, 7.42], [3.34, 5.17, 1.38], [0.92, 2.62, 1.65], [6.33, 8.33, 5.09], [6.08, 2.99, 6.14], [9.39, 4.24, 2.56], [7.89, 7.09, 9.72], [1.01, 8.28, 10.59], [3.1, 10.14, 1.14], [2.57, 2.81, 5.5], [5.89, 0.16, 1.92], [7.55, 8.78, 7.48], [8.53, 5.45, 0.23], [1.34, 4.76, 6.85], [4.87, 6.62, 3.15], [10.69, 0.26, 0.27], [7.57, 3.48, 9.89], [8.35, 0.8, 7.24], [2.43, 4.41, 3.68], [1.25, 3.13, 9.17], [10.04, 3.41, 0.15], [3.77, 4.0, 7.42], [0.76, 9.55, 1.73], [2.22, 6.08, 9.93], [10.97, 7.2, 3.26], [9.4, 8.17, 1.07], [7.36, 5.01, 4.79], [10.97, 5.8, 0.98], [1.71, 0.55, 3.5], [9.33, 8.55, 4.68], [6.46, 4.95, 8.0], [5.61, 10.71, 6.62], [9.78, 5.82, 5.01], [1.94, 1.2, 10.79], [6.73, 9.0, 0.13], [0.03, 2.97, 4.24], [4.07, 9.59, 3.64], [4.12, 7.99, 6.37], [7.65, 10.56, 4.71], [5.58, 2.44, 8.67], [4.02, 7.87, 0.01], [0.33, 7.27, 6.1], [0.92, 10.66, 8.85], [5.26, 8.73, 8.74], [7.95, 0.9, 0.0], [2.46, 10.04, 6.77], [4.79, 5.07, 5.28], [1.57, 8.96, 4.54], [3.47, 2.12, 2.57], [2.56, 6.49, 4.94], [4.59, 4.65, 9.68], [3.1, 9.98, 9.56], [5.42, 0.3, 10.14], [3.05, 1.21, 8.06], [6.77, 8.4, 2.49], [10.14, 0.04, 5.35], [2.24, 7.6, 2.21]], "Si": [[10.37, 7.32, 4.74], [6.05, 4.06, 4.96], [1.27, 7.24, 9.33], [9.2, 10.18, 4.33], [9.73, 4.7, 1.06], [5.18, 3.97, 8.31], [2.43, 10.69, 8.24]], "Ta": [[2.94, 4.66, 5.66], [9.07, 8.24, 8.46], [0.18, 2.09, 10.43], [0.18, 7.64, 1.45], [5.77, 8.93, 6.88], [3.11, 6.17, 3.01], [1.99, 2.65, 7.51], [5.26, 1.9, 2.57], [5.01, 9.47, 10.41], [7.43, 7.2, 0.82], [10.16, 0.35, 7.34], [9.3, 3.78, 4.43], [1.58, 10.38, 10.95], [6.51, 1.93, 10.32], [3.97, 5.99, 10.81], [8.06, 5.16, 9.16], [2.33, 9.83, 3.02], [10.35, 5.44, 7.03], [1.62, 2.48, 3.27], [2.26, 8.22, 6.2]]}}, "density": {"method": "The volume that VASP's r²SCAN+rVV10 gave after the learned potential's quench.", "known_error": "It was 4% from the measured density (root mean square) in 45 oxide glasses and dense films.", "g_per_cm3": 7.13}, "thermal_conductivity": {"method": "Calculated by the harmonic theory of Allen and Feldman, in r²SCAN+rVV10 without spin, by our plane-wave PAW DFT code. That relaxed the cell's atoms again at its volume, to 0.003 eV/Å, and found its force constants by perturbation theory, at 500 eV and Γ. They were interpolated to 4×4×4 wavevectors, with the long-ranged forces of the Born charges. A mode's diffusivity sums its couplings to the others by the heat flux, and we gave that sum's delta function a Gaussian's standard deviation of 1.2 meV, which is four spacings of the lower half of the modes. The modes have Bose–Einstein statistics, and the structure is frozen at every temperature. Anharmonicity, the long free paths of sound waves, any electrons' heat and a film's interfaces are left out.", "known_error": "It usually reads low, and it failed its check on films. For about 55 bulk oxide glasses at room temperature, it gave a median 0.8 of the measured value, and 0.65 to 1.1 for eight in ten. About a quarter of those were measured as diffusivities, which we multiplied by our own heat capacities. For 19 oxide and nitride films the median was 0.8 too, but that range was 0.5 to 1.6, and it predicted the changes between one laboratory's films no better than assuming none. In–Zn and In–Ga–Zn oxides read 0.45 to 0.75, and no oxide of Hf or Zr could be checked. Other temperatures are nearly unchecked, and the cold values can be much lower still, as Si₃N₄'s was at 100 K.", "cautions": ["Some of these results are doubtful; see the notes after them."], "at_300_k_w_per_m_k": 0.68, "along_x_y_and_z_at_300_k_w_per_m_k": [0.663, 0.665, 0.713], "by_temperature_w_per_m_k": {"100 K": 0.345, "150 K": 0.467, "200 K": 0.558, "250 K": 0.627, "300 K": 0.68, "400 K": 0.754, "500 K": 0.8, "600 K": 0.829}, "notes_on_the_results": {"cautions": ["In this cell, some interpolated modes away from Γ are imaginary, and are left out."]}}, "dielectric_response": {"method": "Perturbation theory in r²SCAN+rVV10 by our DFT code, on a shifted 2×2×2 mesh, with the ions' part from the harmonic modes at Γ. One soft mode can dominate that part in a cell.", "known_error": "These weren't themselves checked against measurements. In 356 oxide cells both constants were a median 2% above those of a method in VASP, whose static constant erred by about 25% against measured oxides. That one was 1.6 to 1.8 times too high for five of nine films with much La or Zr, and only 0.4 to 0.6 of the four highest measured constants, those of Nb₂O₅, SrTa₂O₆, LaLuO₃ and a bismuth borate.", "electronic_dielectric_constant": 4.06, "static_dielectric_constant": 17.9, "mean_born_charges_e": {"Hf": 5.31, "O": -2.34, "Si": 3.96, "Ta": 5.99}}, "run_times": ["r²SCAN+rVV10 relaxation, perturbation theory with a field and Allen–Feldman sums in our DFT code (103 atoms): 589 s on 16 vCPUs (AMD EPYC)."]}